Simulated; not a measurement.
{"formula": "CsFe2F6", "space_group": "Pnma", "property": "electric field gradients and quadrupole couplings", "method": {"name": "r²SCAN+U (U = 2.5 eV on Fe)", "program": "dft", "known_error": "In our tests on 74 crystals, none a known magnet or with a U, 83 quadrupole couplings lay typically 10% from the measured ones, but small ones can be far off, and in four salts with nearly degenerate d orbitals Fe's Mössbauer splittings were mostly 1.6 to 3 times too large."}, "notes": ["The gradients are for atoms at rest. Vzz is the tensor's principal value of largest size. A coupling is the size of eQVzz/h, for the isotope's tabulated quadrupole moment Q (Stone, IAEA, INDC(NDS)-0833, 2021). A site's number counts its element's sites in the structure's order.", "The remaining notes are on the crystal's structure and ground state.", "In our tests on five chlorides and bromides, the gap in r²SCAN with a U was up to 1.5 eV too narrow. We have tested no fluoride, whose gap may be several eV too narrow.", "r²SCAN+U can choose the wrong magnetic order, or give one to a crystal that really has none."], "caution": "The crystal's structure or ground state is in some doubt; see the notes after the results.", "values": {"sites": {"Cs": {"Vzz_1e21_V_per_m2": 2.1, "asymmetry": 0.03, "Vzz_axis": "at 49° to its shortest bond (to F)", "isotope": "133Cs", "quadrupole_coupling_size_MHz": 0.174, "highest_NQR_line_MHz": 0.037}, "Fe1": {"Vzz_1e21_V_per_m2": 3.87, "asymmetry": 0.18}, "Fe2": {"Vzz_1e21_V_per_m2": 16.0, "asymmetry": 0.36}, "F1": {"Vzz_1e21_V_per_m2": 9.55, "asymmetry": 0.22}, "F2": {"Vzz_1e21_V_per_m2": 6.54, "asymmetry": 0.53}, "F3": {"Vzz_1e21_V_per_m2": 7.08, "asymmetry": 0.51}, "F4": {"Vzz_1e21_V_per_m2": 7.51, "asymmetry": 0.39}}}, "structure": {"cell": {"a": 7.196, "b": 7.512, "c": 10.401}, "sites": [["Cs", "4c", 0.0132, 0.25, 0.373], ["Fe", "4a", 0, 0, 0], ["Fe", "4c", 0.2161, 0.25, 0.7355], ["F", "4c", 0.0497, 0.25, 0.0438], ["F", "4c", 0.4538, 0.25, 0.8303], ["F", "8d", 0.142, 0.0213, 0.8442], ["F", "8d", 0.2244, 0.5611, 0.0911]], "relaxed_in": "r²SCAN+U (U = 2.5 eV on Fe)", "starting_structure": "a measured one from the Crystallography Open Database"}, "ground_state": {"method": "r²SCAN+U", "program": "dft", "energy_above_hull_meV_per_atom": 0, "magnetic_order": "antiferromagnetic"}, "notes_on_the_results": {"notes": ["Among the atoms of Cs, Vzz lies along 4 different directions.", "The gradients are those of the magnetic state, whose order, uneven filling of the orbitals or slight distortion can give a site a gradient or an asymmetry that the structure's symmetry forbids. Where it makes a site's atoms differ, the largest is given. Vzz runs from +6.76 to +7.08 at F3 and from +7.02 to +7.51 at F4. An NQR line leaves out the hyperfine field of that order, which would split it.", "The remaining notes are on the crystal's structure and ground state.", "The electrons with a U may settle in several states, and this is the lowest that a search found in this cell."]}, "run_times": {"this_property": ["r²SCAN+U single point with electric field gradients (36 atoms, 72 k-points, spin-polarised): 2.5 min on 16 vCPUs (AMD EPYC)."]}}